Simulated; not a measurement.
{"step": "H in the O vacancy → the vacancy + H on a nearby anion, in a cell of charge +1", "site": "a vacancy of O", "place": "0.5 Å into the amorphous InGaZnO₄ from interface 2, amorphous InGaZnO₄ over amorphous HfO₂", "stack": "amorphous HfO₂ on amorphous InGaZnO₄", "series": ["the reactions of one O vacancy (at O238, a vacancy of O) in a stack of amorphous HfO₂ on amorphous InGaZnO₄, by the reagent", "the step H in the O vacancy → the vacancy + H on a nearby anion, in a cell of charge +1, at the O vacancy of amorphous InGaZnO₄ in a stack of amorphous HfO₂ on amorphous InGaZnO₄, by its depth at interface 2, amorphous InGaZnO₄ over amorphous HfO₂", "H in the O vacancy → the vacancy + H on a nearby anion, in a cell of charge +1, at the vacancy that O238 leaves in a stack of amorphous HfO₂ on amorphous InGa₃Zn₂O₈, and in stacks made from the same glass, by the channel's share of In among In and Ga"], "model": "The clean cell has 260 atoms and is 11.0 × 11.0 Å in the plane. It repeats 14 Å of amorphous InGaZnO₄ and 12 Å of amorphous HfO₂, with no vacuum. The periodic stack has 14 Å of amorphous InGaZnO₄ and 12 Å of amorphous HfO₂, with two abrupt interfaces and no hydrogen. Both glasses were melted and quenched together, with walls to keep their cations from mixing, on the learned potential NEP89, and then annealed on the learned potential PET-MAD, while a restraint kept the layers from polarising along the normal. This one was chosen from 8 that r²SCAN relaxed, by their energies, gaps, built-in fields and odd coordinations. r²SCAN aged it by keeping whichever of 280 local disturbances lowered it, and relaxed its atoms and its period at a fixed area. It is one model of many possible local structures.", "method": "Plane-wave PAW DFT in our DFT code, with waves that fade out about a cutoff of 510 eV and end at 561, the one k-point (¼, ¼, ¼) and 0.01 eV of Gaussian smearing. A model of springs sketched routes for this step, with its possible partners and the sides from which they meet. A learned potential followed those, and proposed 4 routes. The meta-GGA r²SCAN took a single point at each one's top, and relaxed the ends of each, with all atoms free in a fixed lattice. It ran a climbing-image nudged elastic band of five inner images on 2 of them, and the one with about the lowest top is given, with a preference for the named bonds and for low ends. The screened hybrid HSE06 then relaxed that route's ends and band again. The values in the double range-separated hybrid HISS are single points on HSE06's structures. A charge's periodic images are removed by this study's own solution of Komsa and Pasquarello's model for layered dielectrics. A band edge is the bulk's in the same functional, lined up by the potential in its layer. Every functional's start, top and end were solved with a search for lower electronic states. This is one step at one site of one model, and another mechanism can be lower. The energies have no vibrations, tunnelling or temperature.", "known_errors": "Against 10 measured activation energies of H₂'s reaction with dangling bonds and of the H's loss, with zero-point terms, HSE06 was 0.35 eV off on average (16% of their size). That missed our marks, but beat predicting no change between like cases. The others' mean misses were: HISS 0.36 eV (17%), r²SCAN 0.39 eV (18%). At the Si and Ge of a channel, its barriers counted from H₂ in the gas were on average 0.33 eV too low (21%), and its energies to free an H atom 0.48 eV too high (18%). Some of the measured barriers count from H₂ dissolved in the oxide, which could move that first error by 0.1 eV (6%) either way. Those are all in Si, SiGe, SiC or SiO₂, and no other material's, passivant's or step's energy was checked. In 162 cases drawn at random, a wider search from another seed found a top over 0.1 eV lower in r²SCAN for 11, by up to 1.05 eV (65% of its barrier). In 124 cases, VASP's r²SCAN barrier on the same structures differed by 0.01 eV on average (0.9%).", "notes": ["In r²SCAN another route's end, with the products placed otherwise, lies 0.31 eV under this one's, so the barrier from there is that much higher.", "The two paths differ in whether Zn52–O96, Zn53–O99 and Zn53–O67 change, so some of the functionals' spread may come from that."], "conventions": "The reaction energy is the end's less the start's. Each is this route's own local minimum, with the reactants or the products side by side, and their lowest form can lie well under it. Atoms keep their numbers in the clean stack, but for added ones and the site's own H, which follow those, and z runs across the layers. Each near atom is given in one periodic image, so a bond may cross the cell's edge. An IAO charge is an atom's charge in our DFT code's intrinsic atomic orbitals. This thin cell's gap is wider than the bulk's, so it can hold a carrier on atoms that it would leave in a thick layer.", "bonds_in_HSE06": {"broken": ["In35–H261", "In39–O61", "In39–O181", "Zn46–H261", "Zn52–O96", "Zn53–O99", "O108–Hf148", "Hf150–O207"], "formed": ["In31–O61", "In39–O96", "In39–O204", "Zn53–O67", "O207–H261"]}, "barrier_eV": {"HSE06": 1.5, "HISS": 1.68, "r²SCAN": 1.51}, "reverse_barrier_eV": {"HSE06": 0.53, "HISS": 0.58, "r²SCAN": 0.39}, "reaction_energy_eV": {"HSE06": 0.97, "HISS": 1.1, "r²SCAN": 1.11}, "agreement_of_the_functionals": {"spread_of_the_barrier": "0.18 eV, or 12% of HSE06's barrier", "all_give_the_reaction_energy_one_sign": true}, "paths": {"HSE06": {"distance_along_it_angstrom": [0.0, 0.66, 1.22, 1.88, 2.57, 3.24, 3.86], "uncorrected_energy_eV": [0.0, 0.06, 0.12, 0.13, 0.52, 1.49, 0.96], "lengths_angstrom": {"In31–O61": [3.17, 3.13, 2.87, 2.44, 2.32, 2.26, 2.22], "In35–H261": [1.88, 1.87, 1.87, 1.86, 1.82, 1.93, 2.22], "In39–O61": [2.27, 2.5, 2.99, 3.46, 3.68, 3.82, 3.94], "In39–O96": [3.36, 3.05, 2.65, 2.42, 2.4, 2.37, 2.34], "In39–O181": [2.44, 2.75, 3.0, 3.15, 3.15, 3.15, 3.14], "In39–O204": [2.77, 2.42, 2.28, 2.24, 2.23, 2.23, 2.23], "Zn46–H261": [1.89, 1.89, 1.88, 1.86, 1.87, 2.11, 2.32], "Zn52–O96": [2.18, 2.21, 2.32, 2.49, 2.57, 2.55, 2.48], "Zn53–O67": [2.47, 2.25, 2.23, 2.17, 2.18, 2.18, 2.17], "Zn53–O99": [2.27, 2.53, 2.61, 2.74, 2.8, 2.8, 2.83], "O108–Hf148": [2.66, 2.73, 2.76, 2.86, 2.92, 2.94, 2.97], "Hf149–H261": [2.76, 2.81, 2.86, 2.9, 2.6, 2.41, 2.45], "Hf150–O207": [2.42, 2.41, 2.45, 2.52, 2.69, 2.96, 2.92], "O207–H261": [2.89, 2.93, 2.89, 2.79, 2.16, 1.37, 0.98]}}, "r²SCAN": {"distance_along_it_angstrom": [0.0, 0.58, 1.18, 1.79, 2.43, 3.03, 3.59], "uncorrected_energy_eV": [0.0, 0.07, 0.14, 0.18, 0.64, 1.5, 1.11], "lengths_angstrom": {"In31–O61": [3.19, 3.1, 2.83, 2.43, 2.32, 2.27, 2.23], "In35–H261": [1.9, 1.89, 1.88, 1.86, 1.84, 1.96, 2.2], "In39–O61": [2.28, 2.54, 3.05, 3.47, 3.69, 3.81, 3.93], "In39–O96": [3.32, 3.02, 2.6, 2.42, 2.4, 2.38, 2.35], "In39–O181": [2.45, 2.68, 3.0, 3.12, 3.12, 3.12, 3.09], "In39–O204": [2.68, 2.43, 2.27, 2.25, 2.24, 2.24, 2.25], "Zn46–H261": [1.85, 1.86, 1.85, 1.82, 1.85, 2.08, 2.31], "O108–Hf148": [2.65, 2.71, 2.75, 2.86, 2.91, 2.93, 2.95], "Hf149–H261": [2.73, 2.8, 2.83, 2.83, 2.57, 2.41, 2.44], "Hf150–O207": [2.39, 2.4, 2.43, 2.52, 2.71, 2.96, 2.94], "O207–H261": [2.87, 2.9, 2.85, 2.69, 2.08, 1.36, 1.0]}}}, "hydrogen's_vibrations_in_r²SCAN": {"moving_atoms_with_all_others_held": ["H261"], "harmonic_modes_per_cm": {"start": [658, 890, 1307], "top": ["1245i", 978, 1197], "end": [796, 989, 2924]}, "zero_point_energy_to_add_eV": {"barrier": {"H": -0.042, "D": -0.03}, "reverse_barrier": {"H": -0.157, "D": -0.111}, "reaction_energy": {"H": 0.115, "D": 0.081}}}, "rates": {"about": "Estimates as (kT/h) exp(−barrier/kT), with any zero-point term above, and with no entropy or tunnelling. They are for atoms that already lie as at that end, so the supply of a reactant isn't in them. A barrier under 0.15 eV has none, nor has a path with no top between its ends, or an end that is held or that lies over a dip. The isotope ratio is from the harmonic partition functions of the modes above. An error of 0.1 eV is a factor of 18 at 125 °C, and of 6 at 400 °C.", "forward at 125 °C": {"log10_per_second": {"HSE06": -5.5, "HISS": -7.8, "r²SCAN": -5.7}, "spread_in_decades": 2.3, "rate_over_that_with_D_for_every_moving_H": 1.6}, "forward at 400 °C": {"log10_per_second": {"HSE06": 2.2, "HISS": 0.9, "r²SCAN": 2.2}, "spread_in_decades": 1.3, "rate_over_that_with_D_for_every_moving_H": 1.5}, "reverse at 125 °C": {"log10_per_second": {"HSE06": 8.2, "HISS": 7.6, "r²SCAN": 10.0}, "spread_in_decades": 2.4, "rate_over_that_with_D_for_every_moving_H": 4.0}, "reverse at 400 °C": {"log10_per_second": {"HSE06": 10.4, "HISS": 10.0, "r²SCAN": 11.4}, "spread_in_decades": 1.4, "rate_over_that_with_D_for_every_moving_H": 2.4}}, "electrons_in_HSE06": {"gap of amorphous InGaZnO₄, eV": 2.62, "start": {"iao_charges": {"H261": -0.35, "Zn46": 1.46, "In35": 1.0, "Hf149": 1.49, "Hf155": 1.52, "O207": -0.84}, "localised orbitals over the valence edge of amorphous InGaZnO₄": [{"eV": 5.28, "spin": "both", "filling": 0.0, "largest_shares": {"H261": 0.07, "Zn46": 0.07, "In35": 0.06, "In22": 0.04}}]}, "top": {"iao_charges": {"H261": 0.03, "Zn46": 1.42, "In35": 0.67, "Hf149": 1.47, "Hf155": 1.53, "O207": -0.82}, "localised orbitals over the valence edge of amorphous InGaZnO₄": [{"eV": 1.6, "spin": "both", "filling": 1.0, "largest_shares": {"H261": 0.21, "O207": 0.19, "In35": 0.13, "Zn46": 0.05}}]}, "end": {"iao_charges": {"H261": 0.28, "Zn46": 1.4, "In35": 0.41, "Hf149": 1.47, "Hf155": 1.52, "O207": -0.78}, "localised orbitals over the valence edge of amorphous InGaZnO₄": [{"eV": 1.9, "spin": "both", "filling": 1.0, "largest_shares": {"In35": 0.25, "H261": 0.11, "Zn46": 0.07, "O103": 0.05}}]}}, "ends_in_HSE06": {"start": [{"atom": "H261", "bonds_angstrom": {"In35": 1.885, "Zn46": 1.893}, "bond_angles_degrees": [146.4]}, {"atom": "Zn46", "bonds_angstrom": {"H261": 1.893, "O99": 1.924, "O96": 1.948, "O81": 1.96}, "bond_angles_degrees": [90.2, 100.2, 105.2, 113.9, 115.4, 127.8]}, {"atom": "In35", "bonds_angstrom": {"H261": 1.885, "O234": 2.111, "O134": 2.128, "O62": 2.222, "O103": 2.273, "O186": 2.31}}, {"atom": "Hf149", "bonds_angstrom": {"O183": 1.947, "O256": 1.976, "O244": 2.004, "O108": 2.1, "O207": 2.117}}, {"atom": "Hf155", "bonds_angstrom": {"O189": 2.074, "O192": 2.095, "O230": 2.112, "O256": 2.114, "O186": 2.128, "O106": 2.257, "O125": 2.287}}, {"atom": "O207", "bonds_angstrom": {"Hf149": 2.117, "In31": 2.204, "In27": 2.347, "Hf150": 2.417}, "bond_angles_degrees": [89.7, 96.4, 97.0, 109.3, 125.6, 143.5]}], "end": [{"atom": "H261", "bonds_angstrom": {"O207": 0.984}}, {"atom": "Zn46", "bonds_angstrom": {"O99": 1.951, "O81": 1.956, "O96": 1.958}, "bond_angles_degrees": [107.1, 109.0, 125.6]}, {"atom": "In35", "bonds_angstrom": {"O134": 2.194, "O234": 2.2, "O62": 2.382, "O103": 2.47}, "bond_angles_degrees": [76.2, 80.6, 89.3, 89.4, 99.8, 160.7]}, {"atom": "Hf149", "bonds_angstrom": {"O183": 1.928, "O256": 1.949, "O244": 1.97, "O108": 2.087, "O207": 2.207}}, {"atom": "Hf155", "bonds_angstrom": {"O192": 2.08, "O189": 2.108, "O256": 2.123, "O186": 2.129, "O230": 2.147, "O106": 2.218, "O125": 2.252}}, {"atom": "O207", "bonds_angstrom": {"H261": 0.984, "Hf149": 2.207, "In31": 2.352, "In27": 2.457}, "bond_angles_degrees": [83.4, 89.5, 92.3, 102.6, 114.3, 167.8]}]}, "near_atoms_in_HSE06_angstrom": {"start": {"H261": [0.89, 0.03, 0.2], "O207": [-1.76, 0.12, -0.95], "In35": [0.67, -1.61, 1.09], "Zn46": [1.03, 1.91, 0.37], "Hf149": [-0.18, -0.01, -2.35], "O234": [-0.97, -0.78, 2.12], "O81": [-0.56, 1.93, 1.51], "O256": [1.77, 0.11, -2.04], "In27": [-2.3, 0.81, 1.23], "O62": [-0.74, -2.89, -0.06], "In31": [-2.48, -1.91, -0.48], "Zn54": [0.07, 0.7, 3.01], "O99": [1.31, 2.87, -1.28], "O103": [1.7, -0.38, 2.69], "O244": [-0.25, -1.99, -2.64], "O186": [1.84, -2.71, -0.58], "Zn50": [3.12, 0.39, 1.38], "O108": [-1.02, 1.84, -2.86], "O75": [-3.44, -0.93, 1.14], "O96": [2.42, 2.2, 1.7], "Hf155": [3.21, -1.26, -1.31], "O61": [-4.37, 0.55, -1.16], "O230": [3.51, -1.43, 0.78], "O125": [3.75, 0.85, -0.61], "Hf150": [-3.02, 1.84, -2.09], "O183": [-0.14, -0.04, -4.29], "O181": [-3.46, 2.59, 1.26], "Hf148": [-0.22, 4.18, -1.89], "In39": [5.44, 1.87, 0.25], "O204": [3.96, 3.43, -1.51], "Zn53": [2.64, 4.65, -0.79], "Zn52": [4.01, 2.23, 3.2], "O67": [4.3, -4.85, -1.82]}, "top, those over 0.1 Å from the start": {"H261": [0.0, 0.0, 0.0], "O207": [-1.23, 0.11, -0.59], "In35": [0.66, -1.48, 1.06], "O234": [-0.94, -0.74, 2.3], "O81": [-0.45, 1.98, 1.62], "In27": [-2.26, 0.87, 1.39], "In31": [-2.51, -1.78, -0.53], "Zn54": [0.09, 0.73, 3.12], "O99": [1.18, 2.72, -1.37], "O103": [1.78, -0.23, 2.81], "O186": [1.92, -2.77, -0.64], "Zn50": [3.13, 0.35, 1.48], "O108": [-1.21, 1.65, -2.94], "O75": [-3.39, -0.9, 1.22], "O96": [2.66, 2.3, 1.33], "O61": [-3.67, -0.02, -1.35], "O230": [3.6, -1.38, 0.74], "O125": [3.85, 0.8, -0.8], "Hf150": [-3.09, 1.78, -2.17], "O181": [-3.25, 2.73, 1.42], "In39": [4.82, 2.3, 0.35], "O204": [3.9, 3.45, -1.32], "Zn53": [2.76, 4.96, -0.78], "Zn52": [4.17, 2.26, 3.38]}, "end, those over 0.1 Å from the start": {"H261": [-0.45, 0.15, -0.04], "O207": [-1.27, 0.17, -0.59], "In35": [0.72, -1.4, 1.03], "Hf149": [-0.11, -0.08, -2.46], "O234": [-0.96, -0.71, 2.27], "O81": [-0.47, 1.98, 1.6], "O256": [1.81, 0.04, -2.12], "In27": [-2.33, 0.91, 1.49], "In31": [-2.54, -1.81, -0.51], "Zn54": [0.1, 0.74, 3.11], "O99": [1.18, 2.7, -1.38], "O103": [1.81, -0.17, 2.88], "O186": [1.98, -2.85, -0.7], "Zn50": [3.1, 0.32, 1.46], "O108": [-1.21, 1.62, -2.95], "O75": [-3.39, -0.88, 1.23], "O96": [2.69, 2.33, 1.36], "Hf155": [3.27, -1.31, -1.38], "O61": [-3.59, -0.07, -1.4], "O230": [3.64, -1.41, 0.73], "O125": [3.85, 0.79, -0.8], "Hf150": [-3.09, 1.79, -2.19], "O183": [-0.08, -0.1, -4.39], "O181": [-3.27, 2.76, 1.43], "In39": [4.81, 2.3, 0.36], "O204": [3.9, 3.45, -1.33], "Zn53": [2.77, 4.97, -0.78], "Zn52": [4.15, 2.25, 3.37]}}, "other_routes_in_r²SCAN": ["Its top lies 0.01 eV over the given one's."], "run_times": ["r²SCAN relaxation in our DFT code (260 atoms): 120 s on 16 vCPUs (AMD EPYC).", "r²SCAN single point with a search for lower states in our DFT code, 4 runs (260 atoms): 162 to 311 s each on 32 vCPUs (AMD EPYC).", "sketches of the reaction's routes from a model of springs: 6 s on 2 vCPUs (AMD EPYC).", "searches for saddles and their ends with a learned potential, and not DFT (260 atoms): 25 s on one shared H100.", "r²SCAN single point in our DFT code, 4 runs (260 atoms): 69 to 102 s each on 16 vCPUs (AMD EPYC).", "r²SCAN relaxation of a reaction's end in our DFT code, 8 runs (260 atoms): 184 to 426 s each on 16 vCPUs (AMD EPYC, Intel Xeon).", "r²SCAN elastic band in our DFT code, 2 runs (260 atoms): 753 to 844 s each on 32 vCPUs (Intel Xeon).", "HSE06 relaxation in our DFT code (260 atoms): 395 s on 32 vCPUs (AMD EPYC).", "HSE06 single point with a search for lower states in our DFT code (260 atoms): 70 s on one H100.", "HSE06 relaxation of a reaction's end in our DFT code, 2 runs (260 atoms): 23 to 30 s each on one H200.", "HSE06 elastic band in our DFT code (260 atoms): 159 s on one H200.", "HSE06 single point with a search for lower states in our DFT code, 3 runs (260 atoms): 65 to 76 s each on one H200.", "HISS single point with a search for lower states in our DFT code, 4 runs (260 atoms): 98 to 122 s each on one H200.", "r²SCAN displacements of hydrogen in our DFT code, 3 runs (260 atoms): 375 to 475 s each on 16 vCPUs (AMD EPYC)."]}